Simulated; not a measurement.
{"formula": "La4Sb2O", "space_group": "P2_1/m", "property": "relaxed structure and formation energy", "method": {"name": "r²SCAN+rVV10", "program": "dft", "known_error": "On compounds with a large volume per atom in our tests, it missed measured formation enthalpies by 0.06 eV per atom and volumes by 1.7% on average. Its competing phases and elements may have used any of our builds. Put on one zero, their energies agreed within 0.13 meV per atom in nine of ten, but about one magnetic run in fifty ended in another state."}, "notes": ["The values with spin–orbit coupling rest on a further run, with no atom moved and the spins started along c. All the others leave it out.", "The hull is built from a list of measured and predicted phases of these elements, in the same method. Most of those were relaxed by a learned potential and then loosely by DFT, which in a few left the potential's cell as it was.", "The states at the Fermi level are averaged over about 0.1 eV.", "A label such as La1 counts that element's sites, in the structure's order.", "The formation energy is relative to double hcp La, rhombohedral Sb and O₂ molecules.", "Our list of phases has no other structure of this formula, so none was compared."], "caution": "Some of these results are doubtful; see the notes after them.", "values": {"formation_energy_eV_per_atom": -1.721, "energy_above_hull_meV_per_atom": 102, "cohesive_energy_eV_per_atom": 5.34, "band_gap_eV": 0.0, "states_at_fermi_level_per_eV_per_atom": 0.59, "unenhanced_sommerfeld_coefficient_mJ_per_K2_per_mol_of_atoms": 1.4, "density_g_per_cm3": 6.41, "volume_Å3_per_atom": 30.19, "magnetic_order": "antiferromagnetic", "kind_of_order_is_decided_in_this_method": true, "net_moment_μB_per_formula_unit": 0.0, "formation_energy_with_spin_orbit_eV_per_atom": -1.723, "band_gap_with_spin_orbit_eV": 0.0, "states_at_fermi_level_with_spin_orbit_per_eV_per_atom": 0.59, "dimensions_of_bonding": 3, "is_polar": false, "nearest_neighbours_Å": {"La–O": 2.33, "La–Sb": 3.22}, "neighbours": {"La1": "1 O at 2.42 Å, 4 Sb (1 at 3.22, 1 at 3.27 and 2 at 3.47 Å) and 5 La (2 at 3.85, 2 at 3.99 and 1 at 4.00 Å)", "La2": "1 O at 2.35 Å, 4 Sb (1 at 3.33, 1 at 3.42 and 2 at 3.49 Å) and 5 La (2 at 3.90, 2 at 3.98 and 1 at 4.00 Å)", "La3": "1 O at 2.33 Å, 6 La (1 at 3.15 and 5 at 3.57 to 3.99 Å) and 4 Sb at 3.31 to 3.43 Å", "Sb1": "8 La at 3.22 to 3.49 Å", "Sb2": "8 La at 3.27 to 3.47 Å", "O": "4 La (2 at 2.33, 1 at 2.35 and 1 at 2.42 Å) [OLa₄ tetrahedron, angles 100 to 114°]"}, "lowest_mixture_of_other_formulas": [{"formula": "La2Sb", "space_group": "I4/mmm", "share_of_atoms": 0.5, "formation_energy_eV_per_atom": -1.091, "structure_is_from": "the Materials Project"}, {"formula": "La9Sb5O5", "space_group": "P4/n", "share_of_atoms": 0.452, "formation_energy_eV_per_atom": -2.494, "structure_is_from": "the Materials Project"}, {"formula": "LaO", "space_group": "Fm-3m", "share_of_atoms": 0.048, "formation_energy_eV_per_atom": -3.13, "structure_is_from": "the Materials Project"}], "energy_above_that_mixture_meV_per_atom": 102}, "structure": {"cell": {"a": 7.41, "b": 6.721, "c": 8.864, "beta": 106.78}, "sites": [["La", "2e", 0.0962, 0.25, 0.3727], ["La", "2e", 0.1246, 0.25, 0.9293], ["La", "4f", 0.4952, 0.0159, 0.7325], ["Sb", "2e", 0.7447, 0.25, 0.0574], ["Sb", "2e", 0.7876, 0.25, 0.5725], ["O", "2e", 0.2944, 0.25, 0.1981]], "relaxed_in": "r²SCAN+rVV10", "before_relaxation": {"source": "a calculated one from the Alexandria database", "space_group": "P2_1/m", "cell": {"a": 7.31, "b": 6.752, "c": 9.032, "beta": 107.18}, "sites": [["La", "2e", 0.0881, 0.25, 0.3632], ["La", "2e", 0.1351, 0.25, 0.9359], ["La", "4f", 0.4963, 0.0183, 0.722], ["Sb", "2e", 0.7339, 0.25, 0.0504], ["Sb", "2e", 0.7979, 0.25, 0.5756], ["O", "2e", 0.2982, 0.25, 0.1978]]}}, "notes_on_the_results": {"notes": ["DFT reaches this structure both by itself and after a learned potential has taken the relaxation's first steps. No distortion of lower symmetry was looked for, except any that an order of spins or orbitals brings, so the crystal may be unstable against one.", "DFT often gives a metal weak moments that the real one lacks, so this one's may not be real."]}, "run_times": {"relaxation_and_ground_state": ["The learned potential PET-MAD, first guess at the structure, which DFT may not use (14 atoms): 15 s on 4 vCPUs (AMD EPYC).", "r²SCAN+rVV10 single point, 2 runs (14 atoms, 24 k-points, spin-polarised): 60 to 92 s each on 4 vCPUs (Intel Xeon).", "r²SCAN+rVV10 single point, 39 runs: from 9 s (14 atoms, 90 k-points, light settings) to 3.5 min (14 atoms, 90 k-points, spin-polarised, light settings) on 16 vCPUs (Intel Xeon), summing to 31 min.", "r²SCAN+rVV10 relaxation, 9 runs: from 36 s (14 atoms, 96 k-points, 8 steps) to 5.8 min (14 atoms, 200 k-points, spin-polarised, 5 steps) on 16 vCPUs (Intel Xeon), summing to 21 min.", "r²SCAN+rVV10 single point with band energies (28 atoms, 120 k-points, bands at 120 k-points, spin-polarised): 5.1 min on 16 vCPUs (Intel Xeon).", "r²SCAN+rVV10 single point with density of states (28 atoms, 24 k-points, 192-point k-mesh for the density of states, spin-polarised): 1.7 min on 16 vCPUs (Intel Xeon).", "r²SCAN+rVV10+SOC single point with density of states (28 atoms, 24 k-points, 192-point k-mesh for the density of states): 6.4 min on 16 vCPUs (Intel Xeon).", "Together these used 18 vCPU-hours."]}}